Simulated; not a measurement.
{"formula": "Ca5Te3O14", "space_group": "Cmce", "property": "phonon spectrum", "method": {"name": "harmonic phonons by finite displacements in r²SCAN", "program": "Our DFT code for the forces and phonopy 4.13 for the interpolation, with our own scripts for the force constants and sums", "known_error": "In our tests of r²SCAN, 11 of 136 crystals with a measured structure had an imaginary mode, and in 7 crystals whose lowest mode was at 20i to 73i cm⁻¹, VASP's lay within 9 cm⁻¹ of it."}, "notes": ["The force constants are from frozen waves at 6 distinct wavevectors, on a superlattice that is at least 14 Å across.", "The LO–TO splitting is from Born charges and ε∞ found by perturbation theory in our DFT code with r²SCAN.", "The zone's boundary is listed only where a wave doubles the cell.", "The dispersion's lines are in the reciprocal axes of the conventional cell, and run from Γ up to the wave that doubles the primitive cell. A point with * is interpolated, which is least sure for the lowest branches, and can make a real mode imaginary. At ζ = 0 the longitudinal modes have their shift for that direction. Only the lowest and the highest modes are listed, and … stands for the rest.", "A negative frequency is an imaginary one.", "Wavevectors q are in the reciprocal axes of the conventional cell.", "The values leave out spin–orbit coupling.", "The remaining notes are on the crystal's structure and ground state.", "The gap in r²SCAN is typically 20 to 30% too narrow, by our tests."], "caution": "Some of these results are doubtful; see the notes after them.", "structure": {"cell": {"a": 10.443, "b": 10.397, "c": 10.477}, "sites": [["Ca", "4a", 0, 0, 0], ["Ca", "8e", 0.25, 0.0178, 0.25], ["Ca", "8f", 0, 0.2457, 0.7738], ["Te", "4b", 0.5, 0, 0], ["Te", "8c", 0.25, 0.25, 0], ["O", "8f", 0, 0.0552, 0.6695], ["O", "16g", 0.1272, 0.1206, 0.4367], ["O", "16g", 0.143, 0.1798, 0.1295], ["O", "16g", 0.165, 0.1317, 0.8879]], "relaxed_in": "r²SCAN", "starting_structure": "a calculated one from the Materials Project"}, "values": {"has_imaginary_modes": null, "highest_frequency_cm-1": 835, "optical_frequencies_at_gamma_cm-1": [45, 58, 58, 75, 96, 106, 114, 117, 120, 120, 123, 124, 131, 137, 137, 138, 139, 144, 150, 152, 155, 159, 162, 163, 171, 172, 180, 182, 184, 196, 197, 200, 204, 208, 209, 210, 212, 222, 225, 226, 228, 230, 232, 247, 249, 258, 266, 268, 271, 272, 275, 280, 289, 290, 292, 296, 296, 298, 307, 307, 308, 310, 318, 321, 326, 327, 329, 331, 334, 338, 346, 347, 358, 360, 361, 365, 379, 386, 390, 398, 403, 404, 413, 418, 425, 433, 436, 440, 450, 454, 457, 458, 458, 458, 470, 473, 475, 487, 493, 504, 526, 597, 608, 623, 623, 625, 625, 640, 645, 645, 652, 660, 673, 681, 688, 690, 690, 723, 724, 731, 738, 750, 759, 777, 782, 785, 788, 827, 831], "frequencies_at_zone_boundary_cm-1": {"q = (1, 0, 0)": [-11, 49, 63, 65, 77, 84, 93, 96, 105, 107, 109, 114, 121, 125, 131, 140, 142, 150, 151, 153, 162, 163, 165, 168, 170, 172, 176, 180, 183, 183, 186, 187, 195, 196, 200, 208, 211, 212, 213, 214, 228, 231, 231, 238, 244, 245, 251, 253, 256, 257, 258, 264, 267, 268, 268, 269, 271, 279, 287, 292, 298, 299, 299, 302, 307, 312, 326, 337, 344, 345, 349, 349, 352, 355, 358, 364, 374, 376, 381, 382, 386, 387, 394, 399, 413, 416, 419, 429, 430, 431, 435, 436, 454, 457, 464, 466, 470, 473, 473, 481, 486, 495, 497, 500, 589, 593, 622, 626, 628, 654, 654, 656, 658, 661, 669, 670, 679, 689, 690, 695, 716, 718, 724, 737, 749, 754, 784, 792, 808, 809, 829, 835], "q = (1, 0, 1/2)": [41, 41, 58, 58, 82, 82, 90, 90, 109, 109, 114, 114, 124, 124, 134, 134, 144, 144, 158, 158, 162, 162, 163, 163, 164, 164, 177, 177, 183, 183, 196, 196, 197, 197, 208, 208, 216, 216, 222, 222, 224, 224, 231, 231, 238, 238, 242, 242, 252, 252, 262, 262, 262, 262, 271, 271, 278, 278, 296, 296, 298, 298, 302, 302, 328, 328, 329, 329, 334, 334, 346, 346, 356, 356, 358, 358, 376, 376, 382, 382, 385, 385, 395, 395, 424, 424, 425, 425, 430, 430, 436, 436, 443, 443, 467, 467, 474, 474, 477, 477, 482, 482, 504, 504, 590, 590, 628, 628, 640, 640, 657, 657, 660, 660, 669, 669, 683, 683, 700, 700, 717, 717, 718, 718, 755, 755, 788, 788, 810, 810, 832, 832], "q = (1/2, 1/2, 0)": [47, 47, 74, 74, 80, 80, 100, 100, 103, 103, 112, 112, 120, 120, 123, 123, 135, 135, 148, 148, 151, 151, 165, 165, 170, 170, 171, 171, 180, 180, 187, 187, 196, 196, 203, 203, 211, 211, 213, 213, 222, 222, 227, 227, 234, 234, 243, 243, 254, 254, 263, 263, 278, 278, 280, 280, 286, 286, 288, 288, 306, 306, 310, 310, 324, 324, 327, 327, 331, 331, 338, 338, 351, 351, 354, 354, 365, 365, 378, 378, 398, 398, 402, 402, 410, 410, 429, 429, 432, 432, 443, 443, 453, 453, 464, 464, 473, 473, 478, 478, 491, 491, 507, 507, 602, 602, 616, 616, 631, 631, 654, 654, 658, 658, 667, 667, 690, 690, 697, 697, 719, 719, 734, 734, 764, 764, 777, 777, 806, 806, 831, 831], "q = (1/2, 1/2, 1/2)": [50, 50, 78, 78, 80, 80, 90, 90, 105, 105, 112, 112, 113, 113, 123, 123, 138, 138, 149, 149, 158, 158, 160, 160, 173, 173, 175, 175, 186, 186, 188, 188, 192, 192, 209, 209, 209, 209, 216, 216, 220, 220, 224, 224, 231, 231, 233, 233, 255, 255, 268, 268, 273, 273, 274, 274, 282, 282, 305, 305, 306, 306, 314, 314, 322, 322, 327, 327, 333, 333, 341, 341, 343, 343, 355, 355, 360, 360, 379, 379, 397, 397, 401, 401, 423, 423, 424, 424, 436, 436, 436, 436, 450, 450, 460, 460, 474, 474, 477, 477, 486, 486, 514, 514, 603, 603, 614, 614, 639, 639, 649, 649, 662, 662, 666, 666, 696, 696, 696, 696, 709, 709, 735, 735, 766, 766, 773, 773, 808, 808, 830, 830], "q = (0, 0, 1/2)": [53, 53, 57, 57, 68, 68, 77, 77, 98, 98, 118, 118, 126, 126, 127, 127, 133, 133, 141, 141, 145, 145, 154, 154, 157, 157, 161, 161, 187, 187, 189, 189, 194, 194, 203, 203, 204, 204, 214, 214, 216, 216, 225, 225, 232, 232, 256, 256, 261, 261, 262, 262, 276, 276, 281, 281, 286, 286, 307, 307, 309, 309, 311, 311, 325, 325, 327, 327, 332, 332, 338, 338, 343, 343, 348, 348, 362, 362, 369, 369, 388, 388, 408, 408, 409, 409, 417, 417, 433, 433, 447, 447, 456, 456, 460, 460, 462, 462, 481, 481, 484, 484, 534, 534, 609, 609, 618, 618, 626, 626, 645, 645, 654, 654, 682, 682, 682, 682, 690, 690, 723, 723, 743, 743, 760, 760, 781, 781, 797, 797, 829, 829]}, "dispersion_cm-1": {"(ζ, 0, 0)": {"ζ = 0": [0, 0, 0, 45, 58, 59, 85, 95, 106, 114, 120, 120, 123, 124, 131, 131, 137, "…", 785, 787, 788, 827, 831], "ζ = 1/2*": [39, 50, 60, 65, 83, 87, 95, 100, 106, 111, 118, 121, 122, 125, 127, "…", 789, 800, 801, 828, 833], "ζ = 1": [-11, 49, 63, 65, 77, 84, 93, 96, 105, 107, 109, 114, 121, 125, 131, "…", 792, 808, 809, 829, 835]}, "(0, ζ, 0)": {"ζ = 0": [0, 0, 0, 45, 58, 75, 78, 95, 106, 114, 117, 120, 120, 123, 124, 131, 137, "…", 782, 785, 806, 827, 831], "ζ = 1/2*": [40, 46, 50, 65, 70, 88, 92, 96, 102, 107, 115, 117, 117, 118, 124, "…", 789, 801, 808, 830, 832], "ζ = 1": [-11, 49, 63, 65, 77, 84, 93, 96, 105, 107, 109, 114, 121, 125, 131, "…", 792, 808, 809, 829, 835]}, "(0, 0, ζ)": {"ζ = 0": [0, 0, 0, 53, 58, 59, 75, 95, 106, 114, 117, 120, 123, 124, 128, 131, 137, "…", 785, 788, 804, 827, 831], "ζ = 1/4*": [30, 34, 49, 57, 58, 59, 75, 89, 93, 115, 118, 123, 123, 127, 128, "…", 784, 791, 802, 828, 831], "ζ = 1/2": [53, 53, 57, 57, 68, 68, 77, 77, 98, 98, 118, 118, 126, 126, 127, 127, 133, 133, 141, 141, 145, 145, 154, 154, 157, 157, 161, 161, 187, 187, "…", 743, 743, 760, 760, 781, 781, 797, 797, 829, 829]}}, "density_of_states": {"bin_width_cm-1": 50, "percent_of_modes": [1, 5, 10, 10, 10, 9, 10, 7, 8, 7, 1, 1, 5, 6, 4, 3, 3], "percent_imaginary": "<0.1"}, "mean_frequency_cm-1": null, "zero_point_energy_meV_per_atom": null, "vibrational_entropy_J_per_K_mol_atoms": null, "isochoric_heat_capacity_J_per_K_mol_atoms": null}, "ground_state": {"method": "r²SCAN", "program": "our DFT code", "energy_above_hull_meV_per_atom": 0, "magnetic_order": "none"}, "notes_on_the_results": {"notes": ["It isn't settled whether any mode is imaginary. The lowest calculated mode is 11i cm⁻¹ at the zone-boundary point q = (1, 0, 0). That mode's stiffness is within the calculation's noise of zero. It has 42% of its kinetic energy on O, 41% on Ca and 17% on Te. O moves furthest.", "The optical frequencies at Γ are without the shift of the longitudinal modes, which takes none above the highest.", "The sums over the modes don't count as values, since they need every mode to be real, which is in doubt. With every imaginary mode taken as a real one of the same size, the sums over the zone give a mean frequency of 365 cm⁻¹, a zero-point energy of 67.8 meV per atom, and at 298 K an entropy of 19.3 and a heat capacity of 18.9 J/(K·mol of atoms). The lowest gap in the spectrum runs from 542 to 589 cm⁻¹."]}, "run_times": {"this_property": ["Our DFT code, r²SCAN single point (44 atoms, 32 k-points): 50 s on 4 vCPUs (AMD EPYC).", "Our DFT code, r²SCAN single point, 166 runs: from 19 s (44 atoms, 32 k-points) to 69 s (88 atoms, 16 k-points) on 16 vCPUs, summing to 1.7 h.", "Our DFT code, r²SCAN DFPT permittivity and Born charges with their ground state (44 atoms, 32 k-points, further k-points of its own for the field's response): 50 s on 16 vCPUs (AMD EPYC).", "phonopy, phonon spectrum and thermal properties from given force constants (44 atoms): 11 s on 4 vCPUs (AMD EPYC).", "phonopy, phonon density of states from given force constants (44 atoms): 4 s on 4 vCPUs (AMD EPYC).", "phonopy, phonon dispersion from given force constants (44 atoms): 3 s on 4 vCPUs (AMD EPYC).", "Together these used 27 vCPU-hours."]}}